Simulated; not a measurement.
{"formula": "TiFe2Ni9", "space_group": "P4/mmm", "property": "optical response and colour of a metal", "method": {"name": "r²SCAN", "program": "dft", "known_error": "In our tests on 21 metals, its reflectance near 633 nm missed the measured one by 4 percentage points in the median, but by 19 to 28 in copper, TiN and AuAl₂, and in an earlier test by 38 in VN."}, "notes": ["The spectrum is that of independent particles, without local fields or spin–orbit coupling. The free electrons' damping isn't calculated, but taken as 0.1 eV. The transitions between bands are smeared by 0.1 eV, and their lifetimes, which would smooth peaks and dips, are left out.", "A reflectance is a flat surface's at normal incidence, and the colour is that of its mirror reflection in daylight. They and ε are means over polarisations. The film is free-standing and has that mean ε, and the sunlight is AM1.5G. The sphere is far smaller than the wavelength, and a value for a range is a mean over photon energy.", "These are the figures of the magnetic order that is given, and can change much with that order. The plasma energy and colour can be far off if the moments are false.", "The lowest plasmon is taken as the first energy at which ε₁ rises through zero with an ε₂ under 2, or under 5 if that zero is sharp. The strongest peak of energy loss can lie far higher. Over 8 eV ε₁ often grazes zero, so the plasmon can be many eV wide, and another zero could have counted. Its energy hasn't been tested against measurement.", "The remaining notes are on the crystal's structure and ground state.", "r²SCAN puts the magnetic metals Cr, Fe and Co too low in energy beside many of their compounds, so one that has been made can seem unstable, most of all where that element is among its competing phases.", "r²SCAN can give a metal moments that are too large, or that the real one lacks, and can choose the wrong order."], "caution": "The crystal's structure or ground state is in some doubt; see the notes after the results.", "values": {"unscreened_plasma_energy_of_free_electrons_eV": 3.63, "least_unscreened_plasma_energy_over_polarisations_eV": 2.84, "polarisation_of_plasmon_and_onset": "across c", "lowest_plasmon_eV": 11.5, "interband_onset_eV": null, "reflectance_percent": {"450 nm": 66, "550 nm": 67, "633 nm": 68, "650 nm": 68}, "permittivity_at_633_nm": {"ε1": -10, "ε2": 37}, "interband_ε2": {"0.5 eV": 48, "0.75 eV": 50, "1 eV": 56, "1.25 eV": 67, "1.5 eV": 49, "2 eV": 36, "3 eV": 18, "5 eV": 6.0}, "plasmonic_quality_−ε1/ε2_at_633_nm": 0.28, "colour_CIELAB": {"L*": 86, "a*": 0, "b*": 1, "C*": 2}, "sunlight_absorbed_by_an_opaque_piece_percent": 33, "daylight_through_a_10_nm_film_percent": 13, "width_of_hyperbolic_range_eV": 0.0, "absorption_of_a_small_sphere_in_water_um2_per_um3": {"400 to 700 nm": 10, "700 to 1350 nm": 2.5}, "mean_interband_ε2_from_800_to_2500_nm": 55}, "structure": {"cell": {"a": 3.535, "c": 10.611}, "sites": [["Ti", "1a", 0, 0, 0], ["Fe", "2g", 0, 0, 0.3365], ["Ni", "1c", 0.5, 0.5, 0], ["Ni", "2e", 0, 0.5, 0.5], ["Ni", "2h", 0.5, 0.5, 0.3348], ["Ni", "4i", 0, 0.5, 0.1711]], "relaxed_in": "r²SCAN", "starting_structure": "a calculated one from the Alexandria database"}, "ground_state": {"method": "r²SCAN", "program": "dft", "energy_above_hull_meV_per_atom": 22, "magnetic_order": "ferromagnetic", "kind_of_order_is_decided_in_this_method": false}, "notes_on_the_results": {"notes": ["The free electrons' plasma energy is 3.63 eV (4.0 across c and 2.8 along c). The plasmon is given for light polarised across c, where the crystal conducts best. That polarisation's ε₁ first rises through zero at 0.57 eV, but with an ε₂ of 53 that is too damped to count as a plasmon. The lowest zero that is sharp, or has little loss, is the plasmon at 11.50 eV.", "Up to 8 eV, the mean ε₂ of the transitions between bands has a local peak of 67 at 1.2 eV. For light polarised across c, the ε₂ of the transitions between bands is already over 1 at 0.3 eV, the lowest energy that is looked at, so no onset is given. A clear window, in which it stays under 1 just above the plasmon, is looked for only where the plasmon lies under 5 eV.", "The absorption of a small sphere of it in water has no strong, clear peak between 0.5 and 5 eV, but rises to 90 μm² per μm³ by 5 eV. The sphere's plasmon needs ε₁ near −3.5 and a small ε₂.", "From 0.35 eV to 0.57 eV, ε₁ is negative for one polarisation and positive for another, and that is the widest of several such stretches. But to count as hyperbolic it has to be larger in size than ε₂ in both, and no such range is 0.05 eV wide. Within that stretch it comes nearest at 0.42 eV, where ε is −35 + 66i across c and 28 + 54i along c.", "The remaining notes are on the crystal's structure and ground state.", "The magnetic order is undecided, since the lowest states are too close to rank with confidence."]}, "run_times": {"this_property": ["r²SCAN single point with independent-particle optics (12 atoms, 784 k-points, 196-point k-mesh for the optics, 215 bands, k·p interpolation between the k-points, spin-polarised): 1.7 min on 16 vCPUs (AMD EPYC)."]}}